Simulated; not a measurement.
{"formula": "Zr4AgIn", "space_group": "Cmmm", "property": "orbital make-up of the electronic states", "method": {"name": "r²SCAN, with Löwdin's projections of the states", "program": "our DFT code", "known_error": "In our tests on 61 crystals, our DFT code and VASP agreed within 0.05 eV on a centre and 1 point on a share nine times in ten, but another choice of orbitals often changes a share by 10 to 60% of itself, and typically moves a centre by 0.1 eV, or by 0.3 for an early metal's d and 0.7 for a metal's p."}, "notes": ["Our DFT code projects the states on free atoms' orbitals, made orthogonal by Löwdin's method, and our own script averages over energy, so counts and shares are approximate.", "A shell's centre is the mean energy of the middle 80% of its filled states, over all its element's atoms, and its marks are the means around their 10% and 90% points. Its count includes its share of the bonds, so a formally empty shell has one too.", "Energies are from the Fermi level, and states are counted down to −12 eV, or −17 for Zr 4d, In 5s and In 5p. A shell may have gaps between its marks, so its centre is a mean and needn't be a level. Weight in a distant band can pull a mark far out, and the centre too.", "Densities of states are of both spins, and are converged to about 5%, except beside narrow peaks and in dips. Those at the Fermi level are averaged over about 0.1 eV, so beside a steep edge they take in its tail.", "The rest of the states lies in shells that aren't named, such as most elements' outer s, or in no orbital, as between the atoms. Most metals' empty p shells aren't projected on, so their neighbours' counts and shares take in part of that weight.", "These states are calculated without spin–orbit coupling, which would split In 5p."], "values": {"filled_shells": {"Zr 4d": {"electrons_per_atom": 3.1, "centre_eV": -1.39, "lower_mark_eV": -3.4, "upper_mark_eV": -0.3}, "Ag 4d": {"electrons_per_atom": 9.7, "centre_eV": -5.11, "lower_mark_eV": -5.3, "upper_mark_eV": -4.3}, "In 5s": {"electrons_per_atom": 1.2, "centre_eV": -6.03, "lower_mark_eV": -7.4, "upper_mark_eV": -2.5}, "In 5p": {"electrons_per_atom": 2.5, "centre_eV": -2.43, "lower_mark_eV": -5.0, "upper_mark_eV": -0.4}}, "states_at_the_fermi_level_per_eV_per_atom": 0.96, "mean_states_per_eV_per_atom_in_ranges_from_the_fermi_level": {"−1.5 to 0 eV": 0.98, "−0.3 to 0 eV": 0.98, "0 to 0.3 eV": 0.71, "0 to 1.5 eV": 0.76}, "shares_at_the_fermi_level_percent": {"Zr 4d": 77, "In 5p": 10, "Ag 4d": 1, "the rest": 11}, "states_at_the_fermi_level_per_eV_per_atom_of_its_element": {"Zr 4d": 1.11, "Ag 4d": 0.07, "In 5s": 0.018, "In 5p": 0.6}}, "structure": {"cell": {"a": 4.375, "b": 13.695, "c": 4.367}, "sites": [["Zr", "4i", 0, 0.3335, 0], ["Zr", "4j", 0, 0.1651, 0.5], ["Ag", "2a", 0, 0, 0], ["In", "2c", 0.5, 0, 0.5]], "relaxed_in": "r²SCAN", "starting_structure": "a calculated one from the Alexandria database"}, "ground_state": {"method": "r²SCAN", "program": "our DFT code", "energy_above_hull_meV_per_atom": 68, "magnetic_order": "none"}, "notes_on_the_results": {"notes": ["Within 1.5 eV of the Fermi level the density of states, per eV and atom and averaged over about 0.1 eV, is highest (1.30) at +0.55 eV. It stays above half of that from −2.33 to +0.97 eV, which reaches beyond those 1.5 eV. Within 1.5 eV of the Fermi level it is lowest (0.45) at +1.35 eV."]}, "run_times": {"this_property": ["Our DFT code, r²SCAN single point with density of states (6 atoms, 648 k-points, 3,840-point k-mesh for the density of states): 25 s on 16 vCPUs (AMD EPYC)."]}}